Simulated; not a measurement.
{"reaction": "BMe2(StBu) → BMe2 + StBu", "what": "Loss of StBu from (tert-butanethiolato)dimethylborane as a radical, in the gas", "ligands": {"Me": "methyl", "StBu": "tert-butanethiolato"}, "about": "Each species is calculated as one uncharged molecule in vacuum, in its lowest form found, whatever its form in a real solid, liquid or vapour. Molecules are chosen to fill series, and some have never been made.", "series": ["Loss of StBu from MMe2(StBu) as a radical, in the gas", "Loss of X from BMe2X as a radical, in the gas"], "method": {"program": "The DFT code, in Gaussian basis sets, with all electrons and scalar relativity (X2C).", "structures": "Shapes, conformers and spins were searched with the learned potential OrbMol-v2. The lowest few of each spin were then relaxed in PBE0-D3(BJ), which also gave the harmonic vibrations. That used x2c-TZVPPall on C and H, and the energies' basis on other atoms.", "energies": "Single points on those structures, each with a search for lower electronic states, in x2c-TZVPPall (quadruple zeta from K on) with added diffuse functions, and with no counterpoise correction. Open shells are unrestricted, and so is a singlet where that lowers it. Each species has the spin that is lowest in ωB97M-V, which is the main method. ωB97M(2) is a double hybrid.", "CCSD(T)": "On restricted Hartree–Fock orbitals, in x2c-TZVPPall, plus MP2's change on going to x2c-QZVPPall with added diffuse functions. Hf to Hg instead have cc-pwCVTZ-PP and cc-pwCVQZ-PP, with core potentials. The valence is correlated, with any shells just under it, and the rest is frozen. It isn't extrapolated to a complete basis.", "thermal_terms": "An ideal gas at 1 bar, of rigid rotors with PBE0-D3(BJ)'s unscaled harmonic vibrations. The entropy of modes under about 100 cm⁻¹ is damped by Grimme's formula. Only one conformer counts, so entropies and free energies of floppy molecules are rough. All the methods share these terms, and the spin–orbit shift.", "charges_and_bond_orders": "Intrinsic charges and spin populations come from the DFT code's own form of intrinsic atomic orbitals, and bond orders are Wiberg–Mayer indices in similar orbitals.", "spin_orbit_coupling": "Only degenerate radicals' first-order lowering is counted, from their PBE0 orbitals, or for a free atom from the DFT code's built-in PBE atom."}, "check_against_measurements": "This reaction counts as unchecked, as the check had too few cases like it. On 36 measured main-group bond enthalpies (nearly all to H, halogens or alkyls, and none of them to Ga or In), ωB97M-V is off by a mean of 10 kJ/mol (3.1%), and passes the marks that were set beforehand.", "check_of_the_search": "Of 139 random reactions that were searched again, with 2.5 times the effort and other random starts, 0 of 263 species and 2 of 32 saddles came out over 4 kJ/mol lower. The largest fall in a barrier was 41 kJ/mol (13%). The reaction enthalpies moved by a mean of 0.1 kJ/mol (0.04%). That leaves out 1 whose repeat hadn't ended.", "products_less_reactants": {"enthalpy_at_298_K_kJ_per_mol": {"ωB97M-V": 442.6, "PBE0-D3(BJ)": 429.2, "r²SCAN-D4": 417.7, "ωB97M(2)": 443.2, "CCSD(T)": 438.0}, "agreement": "The 5 values agree on its sign. They span 26 kJ/mol, or 6% of ωB97M-V's.", "its_parts_kJ_per_mol": {"ωB97M-V electronic energy": 458.4, "spin–orbit shift": -2.2, "PBE0-D3(BJ) zero-point energy": -17.0, "heating to 298 K": 3.5}, "PBE0-D3(BJ)_entropy_at_298_K_J_per_mol_K": 188, "ωB97M-V_Gibbs_energy_at_1_bar_kJ_per_mol": {"298 K": 387, "500 K": 347, "700 K": 308}, "D3(BJ)_dispersion's_part_of_PBE0's_value_kJ_per_mol": 14.8}, "the_broken_bond_in_PBE0-D3(BJ)": {"ligand": "StBu", "distances_Å": {"B–S": 1.785}, "bond_order": 1.39, "relaxed_force_constant_N_per_m": 322, "ligand's_intrinsic_charge_e": 0.09, "ligand's_Bader_charge_e": -0.61, "electronic_energy_to_part_the_unrelaxed_fragments_kJ_per_mol": 453, "their_relaxation_afterwards_kJ_per_mol": {"the rest": -7, "the ligand": -1}}, "ceilings_on_the_rate": {"method": "A rough ceiling, as no path was searched: the equilibrium constant, times the rate at which the two products would rejoin if every collision of hard spheres 5 Å across did so, and at most kT/h. A barrier to rejoining, a change of spin or the need to line up makes the real rate lower, perhaps by powers of ten. It's the forward rate alone, in the high-pressure limit, so a small molecule at a reactor's pressure can be far slower, and a surface far faster. The rates aren't checked against measurements, and an error of 10 kJ/mol changes one 8-fold at 300 °C. The methods share their entropies, whose error can be tenfold too, and isn't in the spread.", "200 °C": {"log10_of_the_rate_per_s": {"ωB97M-V": -29.1, "PBE0-D3(BJ)": -27.6, "r²SCAN-D4": -26.3, "ωB97M(2)": -29.1, "CCSD(T)": -28.5}, "spread_across_methods_in_powers_of_ten": 2.8, "in_ωB97M-V": {"set_by": "the products' parting", "ΔH_kJ_per_mol": 442, "log10_of_the_prefactor_of_exp(−ΔH/RT)_per_s": 19.7}}, "300 °C": {"log10_of_the_rate_per_s": {"ωB97M-V": -20.5, "PBE0-D3(BJ)": -19.3, "r²SCAN-D4": -18.3, "ωB97M(2)": -20.6, "CCSD(T)": -20.1}, "spread_across_methods_in_powers_of_ten": 2.3, "in_ωB97M-V": {"set_by": "the products' parting", "ΔH_kJ_per_mol": 441, "log10_of_the_prefactor_of_exp(−ΔH/RT)_per_s": 19.7}}, "400 °C": {"log10_of_the_rate_per_s": {"ωB97M-V": -14.6, "PBE0-D3(BJ)": -13.5, "r²SCAN-D4": -12.6, "ωB97M(2)": -14.6, "CCSD(T)": -14.2}, "spread_across_methods_in_powers_of_ten": 2.0, "in_ωB97M-V": {"set_by": "the products' parting", "ΔH_kJ_per_mol": 440, "log10_of_the_prefactor_of_exp(−ΔH/RT)_per_s": 19.6}}}, "species": [{"species": "BMe2(StBu)", "name": "(tert-butanethiolato)dimethylborane", "formula": "C6H15BS", "spin": "singlet", "starts_relaxed": {"by the learned potential": 32, "by DFT, until clearly higher": 1}, "in_PBE0-D3(BJ)": {"bonds_to_the_centre": [{"ligand": "Me", "count": 2, "distances_Å": {"B–C": 1.574}, "bond_order": 1.03, "relaxed_force_constant_N_per_m": 359, "ligand's_intrinsic_charge_e": -0.12}, {"ligand": "StBu", "count": 1, "distances_Å": {"B–S": 1.785}, "bond_order": 1.39, "relaxed_force_constant_N_per_m": 322, "ligand's_intrinsic_charge_e": 0.09}], "angles_degrees": {"C–B–C": [119], "C–B–S": [113, 128]}, "centre's_charge_e": {"intrinsic": 0.16, "Bader": 1.91}, "dipole_moment_D": 1.55, "highest_filled_level_eV": -7.19, "orbital_gap_eV": 6.94, "zero_point_energy_kJ_per_mol": 529.0, "entropy_at_298_K_J_per_mol_K": 434, "strongest_harmonic_infrared_bands_[cm⁻¹,km/mol]": [[1106, 174], [1156, 63], [1327, 97], [3046, 84], [3121, 55]], "atoms_Å": "B 0.000 0.000 0.000; C -0.742 -0.443 1.315; H -0.384 -1.374 1.758; H -1.817 -0.539 1.129; H -0.639 0.348 2.066; C -0.553 1.232 -0.801; H -0.967 1.978 -0.117; H -1.397 0.883 -1.408; H 0.140 1.730 -1.476; C 1.326 -0.500 -3.124; C 2.268 -0.512 -1.931; C 2.932 0.840 -1.719; C 3.340 -1.578 -2.139; S 1.389 -1.049 -0.399; H 1.890 -0.266 -4.032; H 0.856 -1.475 -3.257; H 0.539 0.245 -3.016; H 2.204 1.629 -1.536; H 3.507 1.110 -2.610; H 3.615 0.808 -0.869; H 3.926 -1.336 -3.029; H 2.894 -2.564 -2.280; H 4.018 -1.628 -1.286"}}, {"species": "BMe2", "name": "dimethylboron", "formula": "C2H6B", "spin": "doublet", "⟨S²⟩_in_ωB97M-V": 0.751, "starts_relaxed": {"by the learned potential": 16, "by DFT, until clearly higher": 1}, "in_PBE0-D3(BJ)": {"bonds_to_the_centre": [{"ligand": "Me", "count": 2, "distances_Å": {"B–C": 1.544}, "bond_order": 1.09, "relaxed_force_constant_N_per_m": 382, "ligand's_intrinsic_charge_e": -0.12}], "angles_degrees": {"C–B–C": [129]}, "centre's_charge_e": {"intrinsic": 0.25, "Bader": 1.37}, "centre's_intrinsic_spin_population": 0.91, "dipole_moment_D": 1.06, "highest_filled_level_eV": -4.94, "orbital_gap_eV": 4.09, "zero_point_energy_kJ_per_mol": 193.3, "entropy_at_298_K_J_per_mol_K": 291, "strongest_harmonic_infrared_bands_[cm⁻¹,km/mol]": [[1009, 20], [1174, 29], [1328, 125], [1450, 16], [3056, 39]], "atoms_Å": "B 0.000 0.000 0.000; C -0.591 -1.391 -0.316; H -1.678 -1.278 -0.183; H -0.285 -2.186 0.365; H -0.435 -1.714 -1.353; C 0.295 1.178 -0.953; H -0.325 1.179 -1.859; H 1.333 1.023 -1.287; H 0.269 2.165 -0.491"}}, {"species": "StBu", "name": "tert-butanethiyl radical", "formula": "C4H9S", "smiles": "CC(C)(C)[S]", "spin": "doublet", "⟨S²⟩_in_ωB97M-V": 0.753}], "run_times": ["search over shapes, conformers and spins, with the learned potential OrbMol-v2, 3 runs (9 to 23 atoms): 17 to 102 s each on 4 vCPUs (AMD EPYC).", "PBE0-D3(BJ) relaxations and vibrations, in the DFT code (23 atoms): 118 s on 8 vCPUs (AMD EPYC).", "single points in four functionals, with PBE0's charges and bond orders, in the DFT code (23 atoms): 131 s on 8 vCPUs (AMD EPYC).", "PBE0-D3(BJ) relaxations and vibrations, in the DFT code, 2 runs (9 to 14 atoms): 55 to 130 s each on 4 vCPUs (AMD EPYC).", "single points in four functionals, with PBE0's charges and bond orders, in the DFT code, 2 runs (9 to 14 atoms): 56 to 138 s each on 4 vCPUs (AMD EPYC).", "CCSD(T) in a triple-zeta basis, and MP2 in a quadruple-zeta one, in the DFT code (23 atoms): 306 s on 32 vCPUs (AMD EPYC).", "CCSD(T) in a triple-zeta basis, and MP2 in a quadruple-zeta one, in the DFT code (9 atoms): 32 s on 8 vCPUs (AMD EPYC).", "CCSD(T) in a triple-zeta basis, and MP2 in a quadruple-zeta one, in the DFT code (14 atoms): 287 s on 16 vCPUs (AMD EPYC).", "PBE0-D3(BJ) single points of the two unrelaxed fragments, in the DFT code (14 atoms): 16 s on 4 vCPUs (AMD EPYC)."]}